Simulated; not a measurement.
{"formula": "Tb3Cu3Sb4", "space_group": "I-43d", "property": "point defect", "of": {"defect": "Tb on Cu's site"}, "method": {"name": "HSE06 supercell at one k-point, with the atoms held where r²SCAN left them after a search in PBEsol, and corrected for its size, with the 4f electrons of Tb held in the core, as many as Tb³⁺ has", "program": "VASP 6.6.1, with our DFT code for the band gap and the permittivities, our DFT code for the step to the valence-band top, and pydefect 0.10.1 for the correction", "known_error": "This sort of defect wasn't checked systematically, but donors' levels deeper than 0.1 eV were 0.3 eV from measured ones on average, and anion vacancies' 0.5 eV; any level at which the 4f shell of Tb gains or loses an electron is missing, and so is any charge that needs one. Any check of this hybrid's levels against measurement, here or in the notes, used r²SCAN's step from the supercell's highest filled level to the valence-band top. None was repeated with the hybrid's own step, which is used here. That step is calculated in our DFT code, and is taken to be the same in VASP."}, "notes": ["Charges from +2 to −2 were calculated, in a supercell of 60 atoms whose images lie 9.6 Å apart. There, at one mean-value k-point, away from Γ, VASP relaxed 22 defect structures with PBEsol, and then, with r²SCAN, the best at each charge that the defect held. A relaxation stops, often at its first step in the second functional, once it is predicted to gain under 4 meV more in the first or 8 meV in the second, and that gain is counted. One that runs out of steps may have up to 50 meV left. The size correction (after Kumagai and Oba) uses a static permittivity of 27, from our DFT code's perturbation theory with r²SCAN. That functional gives this crystal a direct gap of only 0.46 eV, so the permittivity is a rough one, from a coarse k-mesh that avoids the points of high symmetry.", "Only the nearest neighbours are listed, so longer bonds may be left out.", "The remaining notes are on the crystal's structure and ground state.", "Tb is calculated as trivalent, with its 4f electrons held in the core, so their moment and levels are left out. Its PAW file is pslibrary's, regenerated with an added f projector that was set by agreement with VASP.", "With spin–orbit coupling a gap in r²SCAN is usually too narrow, so it needn't be nearer the real one than the gap without.", "The ground state's values with spin–orbit coupling are our DFT code's without it, plus the changes that VASP finds in r²SCAN, since our DFT code can't add it with our PAW files that hold 4f electrons in the core."], "caution": "Some of these results are doubtful; see the notes after them.", "values": {"host_band_gap_eV": 0.58, "stable_charges": [2, 1, 0], "further_charges_may_be_stable": true, "transition_levels": [{"charges": "+2/+1", "above_valence_band_eV": 0.46, "below_conduction_band_eV": 0.12}, {"charges": "+1/0", "above_valence_band_eV": null, "below_conduction_band_eV": null}]}, "structure": {"cell": {"a": 9.564}, "sites": [["Tb", "12a", 0.375, 0, 0.25], ["Cu", "12b", 0.875, 0, 0.25], ["Sb", "16c", 0.0787, 0.0787, 0.0787]], "relaxed_in": "r²SCAN", "starting_structure": "a calculated one from the Materials Project"}, "ground_state": {"method": "r²SCAN", "program": "our DFT code", "energy_above_hull_meV_per_atom": 0, "magnetic_order_without_4f_moments": "none"}, "notes_on_the_results": {"notes": ["VASP then ran HSE06 on five of the defect's structures and on the perfect cell, with the atoms held. Those are the states that were stable in r²SCAN or might become so, and the hybrid hasn't tested any other charge. The valence-band top is the perfect cell's highest level, moved by HSE06's own step from its k-point to the true top, and the gap of 0.6 eV is HSE06's by our DFT code. These values leave out spin–orbit coupling, which narrows the ground state's gap by 0.10 eV. The 4f electrons of Tb are held in the core, so any band edge, level or trapping that they would bring is left out. The step from the perfect cell's highest filled level to the valence-band top is 0.20 eV, by two HSE06 runs in our DFT code on r²SCAN's structures: the perfect supercell at its one k-point, and the crystal's own cell on a k-mesh. Having only one k-point shifts that level, usually downwards through the exact exchange, and counting the step from it cancels that error.", "As the Fermi level rises through the gap, the defect's charge goes from +2 to +1, then 0. (+2/+1) lies 0.46 eV above the valence-band top and 0.12 eV below the conduction-band bottom. (+1/0) isn't settled: at a charge of 0, a further electron may well be held like the one before it, but this method can't show by how much. It isn't known whether the defect can turn negative.", "Counting from the valence-band top, the study from r²SCAN's energies, in the same gap, has (+2/+1) at 0.50 eV; (+1/0) not settled.", "At a charge of +2, it has 4 Sb at 2.84 Å and 4 Tb at 3.19 to 3.23 Å, where Cu had 4 Sb at 2.65 Å and 4 Tb at 2.93 Å. At a charge of +1, with one unpaired electron and 53% of the atoms' spin on two Tb, it has 4 Sb at 2.81 to 2.90 Å and 4 Tb at 3.14 to 3.22 Å, where Cu had 4 Sb at 2.65 Å and 4 Tb at 2.93 Å.", "These further numbers aren't settled. Another state at a charge of 0 isn't counted, since a carrier has a wide orbital, which in so small a cell gains too much by exchange with itself. If it is counted, then by HSE06's own states, at +2, +1, 0 and −1, (+1/0) lies 0.09 eV inside the conduction band. The energy of so spread an electron depends on the cell. At its one k-point, the perfect crystal's lowest empty level lies 0.55 eV above the conduction-band bottom, and the electron gains up to 0.10 eV by exchange with itself.", "The remaining notes are on the crystal's structure and ground state.", "The ground state's band edges weren't searched for again with spin–orbit coupling, so its gap with that may be too wide.", "Without spin–orbit coupling, a narrow gap in r²SCAN of a compound of Sb, Te, Hg or Tl can be too wide as well as too narrow."]}, "run_times": {"this_property": ["Our DFT code, r²SCAN single point (20 atoms, 3×3×3 k-mesh): 27 s on 4 vCPUs (Intel Xeon).", "Our DFT code, HSE06 single point with band energies (20 atoms, 32 k-points, bands at 1 k-point): 5.8 min on 16 vCPUs (Intel Xeon).", "Our DFT code, r²SCAN single point with band energies (20 atoms, 4×4×4 k-mesh, bands at 4 k-points): 62 s on 4 vCPUs (Intel Xeon).", "Our DFT code, r²SCAN DFPT permittivity and Born charges with their ground state (20 atoms, 3×3×3 k-mesh): 4.4 min on 16 vCPUs (AMD EPYC).", "Our DFT code, r²SCAN DFPT Γ-point phonons with their ground state (20 atoms, 3×3×3 k-mesh): 13 min on 16 vCPUs (AMD EPYC).", "pydefect, finite-size charge corrections, 25 runs: 2 to 3 s each on 4 vCPUs, summing to 56 s.", "Our DFT code, HSE06 single point of the perfect supercell for the step to the valence-band top (60 atoms, 1 k-point): 59 s on 16 vCPUs (Intel Xeon).", "Our DFT code, HSE06 single point with band edges for the step to the valence-band top (20 atoms, 64 k-points): 2.1 min on 16 vCPUs (Intel Xeon).", "Its runs, timed or not, include those on the perfect crystal, and the semilocal search for the defect's structures."]}}